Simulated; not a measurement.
{"material": "amorphous Mg₀.₈Al₀.₂O₁.₁ on 4H-SiC", "family": "amorphous insulators on GaN and silicon carbide", "design": {"channel": "4H-SiC", "host": "Mg", "guest": "Al", "share": 0.2, "nitrogen": 0}, "what": "one cell of amorphous Mg₀.₈Al₀.₂O₁.₁", "formula": "Al12Mg48O66", "method": "Quenched from the melt with the learned potential PET-MAD, which also gave the vibrations, and relaxed with its cell in r²SCAN (our DFT code). The gap with vibrations is from one snapshot, so its difference from the gap at rest is noisy. A gap is at Γ. It passes over one filled level for every 20 anions, and up to as many empty ones that are spread over fewer than ten atoms. The optical permittivity is from r²SCAN in VASP.", "check_against_measurements": {"summary": "Barriers for holes were compared with 18 photoemission values from three groups, mostly of simple oxides on GaN. A change of insulator within one group's values was 0.63 eV off, against 1.03 eV for predicting no change, but among the metal oxides alone it was hardly better than predicting no change. Barriers for electrons failed the same check (1.6 eV off, no better than no change), and oxynitrides, the interface's own dipole and the other properties are unchecked.", "properties": {"barrier for holes": {"bar": "missed, with an error in a change of 0.63 eV, where 0.5 was allowed and predicting no change gives 1.03", "least_change_taken_as_resolved": "0.65 eV"}}, "failed": {"barrier for electrons": "an error in a change of 1.63 eV, against a bar of 0.50 and 1.60 for predicting no change"}}, "known_limit": "Against 12 measured cases on GaN and SiC, ten of this method's conduction edges were within about 0.8 eV, as often high as low. MgO's was about 3 eV too low, and that of an oxide of Al and Ti 1.5 eV too high. So a change in the barrier for electrons between insulators was no better than predicting none.", "caveats": ["By our own rule, a cell is partly crystallised if its cations' strongest Bragg peak is over half a perfect crystal's. Glassy ones have 0.15 to 0.4 of it, and some lie between.", "The hybrid's gaps of these glasses can miss those of real films by about 2 eV either way. Silica's is 9.9 eV against a measured 8.9 (Afanas'ev and Stesmans, 2000), and MgO's barriers on GaN are 2.3 eV for holes and 0.1 for electrons, against a measured 1.2 and 2.8 (Supardan and colleagues, 2019)."], "quench_ps": 14.1, "partly_crystallised": false, "density_g_cm3": 2.733, "optical_permittivity_zz": 2.721, "gap_ev": {"r2scan": 3.605, "hse06": 4.6, "dielectric_dependent_pbe0": 6.452, "dielectric_dependent_pbe0_with_vibrations": 6.244}, "cations": {"Al": {"anions_around": 4.0, "median_bond_angstrom": 1.761}, "Mg": {"anions_around": 4.292, "median_bond_angstrom": 2.003}}, "largest_force_left_ev_angstrom": 0.021, "structure_from_learned_potential": {"lattice_angstrom": [[11.562, 0.0, 0.0], [0.0, 11.562, 0.0], [0.0, 0.0, 11.562]], "sites_fractional": [["Mg", 0.8542, 0.9312, 0.9772], ["O", 0.8851, 0.6869, 0.4019], ["Mg", 0.8059, 0.6538, 0.0106], ["O", 0.8587, 0.9082, 0.3321], ["Mg", 0.5922, 0.6466, 0.5054], ["Mg", 0.7989, 0.8136, 0.4718], ["Mg", 0.5552, 0.2558, 0.891], ["Mg", 0.8868, 0.8484, 0.7289], ["Al", 0.7695, 0.0353, 0.3276], ["O", 0.6373, 0.805, 0.5166], ["O", 0.8015, 0.3959, 0.3642], ["O", 0.491, 0.9555, 0.6443], ["Mg", 0.1651, 0.1921, 0.185], ["Al", 0.5481, 0.3375, 0.1562], ["O", 0.1096, 0.8551, 0.6962], ["Al", 0.365, 0.3826, 0.7816], ["O", 0.9246, 0.6964, 0.6543], ["Mg", 0.6553, 0.9012, 0.6568], ["O", 0.2707, 0.8279, 0.1467], ["Al", 0.8676, 0.0732, 0.5676], ["O", 0.6378, 0.6682, 0.9507], ["O", 0.6211, 0.2456, 0.057], ["O", 0.692, 0.99, 0.0043], ["Mg", 0.1142, 0.945, 0.8481], ["O", 0.9897, 0.4415, 0.7087], ["O", 0.0531, 0.0285, 0.2642], ["Al", 0.1144, 0.9436, 0.573], ["O", 0.6359, 0.571, 0.368], ["O", 0.1139, 0.59, 0.0799], ["O", 0.622, 0.0119, 0.3435], ["O", 0.5318, 0.781, 0.2291], ["Mg", 0.386, 0.9006, 0.7658], ["Mg", 0.3816, 0.2755, 0.3235], ["O", 0.7828, 0.129, 0.4512], ["O", 0.422, 0.6791, 0.504], ["O", 0.3059, 0.3945, 0.4154], ["Al", 0.1201, 0.3222, 0.9117], ["Mg", 0.3633, 0.5069, 0.1524], ["O", 0.3524, 0.4701, 0.6555], ["O", 0.0557, 0.4664, 0.2851], ["O", 0.009, 0.2505, 0.1906], ["O", 0.4447, 0.8825, 0.9272], ["Mg", 0.4703, 0.844, 0.5095], ["O", 0.9478, 0.9655, 0.8346], ["Mg", 0.4889, 0.1292, 0.6605], ["Mg", 0.02, 0.6843, 0.5076], ["O", 0.5607, 0.2899, 0.3015], ["Mg", 0.8689, 0.4091, 0.8621], ["Mg", 0.3438, 0.3147, 0.5588], ["O", 0.1785, 0.2862, 0.5959], ["Mg", 0.0608, 0.4225, 0.1154], ["O", 0.5455, 0.4912, 0.1298], ["Mg", 0.8154, 0.2996, 0.5035], ["O", 0.4552, 0.0173, 0.1678], ["Mg", 0.5194, 0.5468, 0.9656], ["Mg", 0.9449, 0.3401, 0.3123], ["Mg", 0.5525, 0.0756, 0.0505], ["Mg", 0.311, 0.5637, 0.4441], ["O", 0.855, 0.5862, 0.8578], ["O", 0.2276, 0.4104, 0.8419], ["O", 0.8072, 0.1208, 0.212], ["O", 0.1865, 0.3154, 0.0499], ["O", 0.3575, 0.5962, 0.9992], ["Mg", 0.3305, 0.2323, 0.0414], ["Mg", 0.2884, 0.9873, 0.199], ["O", 0.7345, 0.3868, 0.7659], ["O", 0.8151, 0.9368, 0.5992], ["Mg", 0.0171, 0.2833, 0.6508], ["Mg", 0.6057, 0.4235, 0.6749], ["O", 0.3764, 0.244, 0.7193], ["O", 0.591, 0.5916, 0.6701], ["O", 0.8222, 0.2258, 0.8931], ["Mg", 0.1294, 0.6164, 0.2468], ["Mg", 0.6137, 0.6324, 0.2092], ["O", 0.0773, 0.8493, 0.4607], ["Mg", 0.0841, 0.764, 0.0691], ["Mg", 0.1246, 0.1659, 0.4655], ["Mg", 0.2282, 0.1506, 0.7128], ["O", 0.1183, 0.6128, 0.7854], ["O", 0.4944, 0.4126, 0.8536], ["O", 0.0881, 0.2088, 0.8121], ["O", 0.2399, 0.0888, 0.0764], ["Mg", 0.3634, 0.7579, 0.271], ["O", 0.3921, 0.3312, 0.1594], ["O", 0.2628, 0.0133, 0.8102], ["Al", 0.9655, 0.5876, 0.751], ["Mg", 0.6364, 0.4093, 0.3895], ["O", 0.2533, 0.1525, 0.3295], ["Mg", 0.7042, 0.6527, 0.7881], ["Mg", 0.602, 0.1788, 0.4278], ["O", 0.1468, 0.564, 0.5184], ["O", 0.0013, 0.4003, 0.9582], ["Mg", 0.9552, 0.128, 0.8787], ["Mg", 0.8771, 0.7548, 0.2207], ["O", 0.6429, 0.3267, 0.5363], ["O", 0.1747, 0.7991, 0.9207], ["O", 0.016, 0.0608, 0.5545], ["O", 0.721, 0.8251, 0.7928], ["O", 0.0467, 0.7719, 0.2396], ["O", 0.9054, 0.7896, 0.0481], ["O", 0.445, 0.1776, 0.4943], ["O", 0.2984, 0.6045, 0.2787], ["Mg", 0.1672, 0.4798, 0.6736], ["Al", 0.5199, 0.9277, 0.2691], ["Al", 0.0207, 0.8939, 0.3268], ["O", 0.6197, 0.17, 0.7554], ["Mg", 0.8066, 0.5592, 0.3333], ["O", 0.4396, 0.1521, 0.9483], ["Mg", 0.4214, 0.6255, 0.6661], ["O", 0.8583, 0.202, 0.654], ["O", 0.9353, 0.0718, 0.0355], ["O", 0.2314, 0.0403, 0.5624], ["O", 0.3955, 0.9114, 0.3689], ["O", 0.3305, 0.7425, 0.7398], ["Al", 0.1853, 0.748, 0.774], ["Al", 0.752, 0.2374, 0.759], ["O", 0.7809, 0.625, 0.1771], ["Mg", 0.343, 0.056, 0.4413], ["Al", 0.9548, 0.1095, 0.1782], ["Mg", 0.7693, 0.1521, 0.0416], ["Mg", 0.3398, 0.019, 0.9596], ["Mg", 0.6138, 0.8451, 0.9329], ["Mg", 0.1288, 0.4145, 0.4346], ["Mg", 0.1983, 0.5575, 0.9396], ["Mg", 0.3372, 0.7686, 0.0028], ["O", 0.9978, 0.2925, 0.4657]]}, "structure_after_r2scan": {"lattice_angstrom": [[11.721, 0.232, 0.066], [0.232, 11.363, -0.166], [0.066, -0.166, 11.623]], "sites_fractional": [["Mg", 0.8552, 0.9307, 0.9779], ["O", 0.8884, 0.6844, 0.4022], ["Mg", 0.8018, 0.6531, 0.011], ["O", 0.8583, 0.9046, 0.3323], ["Mg", 0.591, 0.6415, 0.5096], ["Mg", 0.7939, 0.8141, 0.4691], ["Mg", 0.5616, 0.2526, 0.8932], ["Mg", 0.8767, 0.8487, 0.7311], ["Al", 0.772, 0.0367, 0.3257], ["O", 0.6366, 0.8005, 0.5167], ["O", 0.8071, 0.3966, 0.3655], ["O", 0.4879, 0.9509, 0.6484], ["Mg", 0.1728, 0.2158, 0.1778], ["Al", 0.5449, 0.3387, 0.1589], ["O", 0.1199, 0.8533, 0.6936], ["Al", 0.3651, 0.3776, 0.7826], ["O", 0.9291, 0.6977, 0.6571], ["Mg", 0.6513, 0.897, 0.6583], ["O", 0.2781, 0.8419, 0.1475], ["Al", 0.8643, 0.07, 0.5684], ["O", 0.6369, 0.6647, 0.9527], ["O", 0.6193, 0.2443, 0.0593], ["O", 0.6923, 0.9884, 0.0077], ["Mg", 0.1139, 0.9508, 0.8429], ["O", 0.9878, 0.4388, 0.7117], ["O", 0.0426, 0.0351, 0.2881], ["Al", 0.116, 0.937, 0.5705], ["O", 0.6366, 0.5723, 0.3661], ["O", 0.1122, 0.5907, 0.0782], ["O", 0.6281, 0.0117, 0.3439], ["O", 0.5329, 0.7834, 0.2247], ["Mg", 0.385, 0.8941, 0.7663], ["Mg", 0.3859, 0.2717, 0.3221], ["O", 0.7846, 0.1277, 0.452], ["O", 0.4219, 0.6773, 0.5103], ["O", 0.3116, 0.3953, 0.416], ["Al", 0.1178, 0.322, 0.9088], ["Mg", 0.3636, 0.5127, 0.1542], ["O", 0.3578, 0.4659, 0.6603], ["O", 0.0675, 0.4652, 0.2859], ["O", 0.0124, 0.2517, 0.1893], ["O", 0.4443, 0.8846, 0.9274], ["Mg", 0.4711, 0.8426, 0.5095], ["O", 0.9459, 0.9633, 0.8344], ["Mg", 0.4891, 0.1252, 0.6601], ["Mg", 0.0195, 0.6799, 0.5104], ["O", 0.5608, 0.2916, 0.3016], ["Mg", 0.8706, 0.4116, 0.8548], ["Mg", 0.3437, 0.3151, 0.5589], ["O", 0.1797, 0.3019, 0.6005], ["Mg", 0.055, 0.43, 0.1117], ["O", 0.5423, 0.4929, 0.1311], ["Mg", 0.8169, 0.2977, 0.5012], ["O", 0.4606, 0.0318, 0.1802], ["Mg", 0.5177, 0.5472, 0.967], ["Mg", 0.9546, 0.3471, 0.3156], ["Mg", 0.5507, 0.0765, 0.054], ["Mg", 0.308, 0.5687, 0.4443], ["O", 0.8559, 0.5895, 0.8573], ["O", 0.2265, 0.4059, 0.8415], ["O", 0.8112, 0.1234, 0.2143], ["O", 0.1876, 0.3296, 0.0456], ["O", 0.3562, 0.5987, 0.003], ["Mg", 0.3337, 0.2449, 0.0332], ["Mg", 0.2961, 0.0042, 0.1948], ["O", 0.7313, 0.3895, 0.7703], ["O", 0.8076, 0.9369, 0.6016], ["Mg", 0.0191, 0.2798, 0.6425], ["Mg", 0.6031, 0.418, 0.6769], ["O", 0.3724, 0.2371, 0.7169], ["O", 0.5902, 0.5894, 0.6726], ["O", 0.8122, 0.2174, 0.8942], ["Mg", 0.132, 0.6194, 0.2457], ["Mg", 0.6152, 0.6319, 0.2087], ["O", 0.0804, 0.8395, 0.4582], ["Mg", 0.073, 0.7632, 0.062], ["Mg", 0.1025, 0.1372, 0.4307], ["Mg", 0.227, 0.15, 0.7045], ["O", 0.1172, 0.6107, 0.79], ["O", 0.49, 0.4079, 0.857], ["O", 0.0865, 0.203, 0.8114], ["O", 0.2458, 0.1023, 0.0715], ["Mg", 0.3651, 0.7667, 0.2666], ["O", 0.3913, 0.3336, 0.161], ["O", 0.262, 0.0139, 0.8054], ["Al", 0.9679, 0.5892, 0.7533], ["Mg", 0.642, 0.4084, 0.3864], ["O", 0.2527, 0.1514, 0.3205], ["Mg", 0.7022, 0.6456, 0.7898], ["Mg", 0.602, 0.1805, 0.4297], ["O", 0.1489, 0.5618, 0.5235], ["O", 0.9916, 0.3898, 0.9603], ["Mg", 0.954, 0.1304, 0.8847], ["Mg", 0.8782, 0.7531, 0.219], ["O", 0.6451, 0.3295, 0.5323], ["O", 0.1694, 0.8033, 0.9225], ["O", 0.0103, 0.0514, 0.552], ["O", 0.7156, 0.8211, 0.7923], ["O", 0.0447, 0.7745, 0.233], ["O", 0.9, 0.7861, 0.0481], ["O", 0.4456, 0.1755, 0.4925], ["O", 0.2977, 0.614, 0.2808], ["Mg", 0.1676, 0.4721, 0.6745], ["Al", 0.5233, 0.9317, 0.2727], ["Al", 0.0173, 0.8903, 0.3317], ["O", 0.621, 0.1738, 0.7459], ["Mg", 0.804, 0.5617, 0.3342], ["O", 0.4446, 0.153, 0.9456], ["Mg", 0.4217, 0.6207, 0.6684], ["O", 0.8589, 0.2048, 0.6522], ["O", 0.9408, 0.0677, 0.0398], ["O", 0.2237, 0.0388, 0.5525], ["O", 0.403, 0.9132, 0.3727], ["O", 0.3308, 0.7339, 0.7547], ["Al", 0.1848, 0.7441, 0.7771], ["Al", 0.7521, 0.2366, 0.7587], ["O", 0.7825, 0.6225, 0.177], ["Mg", 0.3395, 0.0601, 0.4403], ["Al", 0.9586, 0.1112, 0.1823], ["Mg", 0.7678, 0.1515, 0.0475], ["Mg", 0.3394, 0.0272, 0.9502], ["Mg", 0.6125, 0.8448, 0.9342], ["Mg", 0.1389, 0.4055, 0.4411], ["Mg", 0.2042, 0.5558, 0.942], ["Mg", 0.3333, 0.7753, 0.0007], ["O", 0.0024, 0.2853, 0.462]]}, "run_times": ["r²SCAN and HSE06 on the channel's crystal in our DFT code (8 atoms): 8 s on 16 vCPUs (Intel Xeon).", "melt, quench and vibrations of the glass with PET-MAD, 6 runs (126 atoms): 2,616 to 4,400 s each on 4 vCPUs (AMD EPYC).", "r²SCAN relaxation of the glass in our DFT code, 6 runs (126 atoms): 61 to 354 s each on 16 vCPUs (AMD EPYC, Intel Xeon).", "levels of the glass in our DFT code, once with HSE06 and twice with dielectric-dependent PBE0, 6 runs (126 atoms): 252 to 393 s each on 16 vCPUs (AMD EPYC, Intel Xeon).", "melt and quench of the insulator on the channel with PET-MAD, 10 runs (306 atoms): 927 to 3,823 s each on 16 vCPUs (AMD EPYC, Intel Xeon).", "r²SCAN relaxation of the stack in our DFT code, 10 runs (402 atoms): 148 to 509 s each on 16 vCPUs (AMD EPYC, Intel Xeon)."]}